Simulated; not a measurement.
{"step": "OC(O)CHC(O)O* → OC(O)CC(O)O* + H*", "face": "Pt(111)", "about": "Part of a network of reactions for the thermal atomic layer deposition of Pt on itself. The slab was cut from the crystal at rev-vdW-DF2's lattice (a = 3.954 Å), and is 6.8 Å thick, with its lowest 50% of atoms held. In rev-vdW-DF2's tests of this slab with Cl, CO and an adatom, a finer k-mesh than the energies' moved an energy of adsorption by up to 0.02 eV (1.5%), a wider cell (where the site was the same) by 0.03 eV (1.7%), and more held layers by 0.04 eV (2.7%), where the percentages are of those energies' mean size.", "method": "Plane-wave PAW DFT in our DFT code. rev-vdW-DF2 made the structures and vibrations, from starts that learned potentials proposed, and r²SCAN+rVV10, optB88-vdW and RPBE are single points on those structures. optB88-vdW is close kin to rev-vdW-DF2, so their agreement shows little, and RPBE has no dispersion, so it binds large fragments too weakly. A star marks what is adsorbed. Each fragment is alone in its cell on a clean face, where a film that grows is crowded and rough. Energies are electronic, with no zero-point energy unless they say so. The slab is Pt76, with its lowest 38 atoms held, in a cell of 1.29 nm² by 25 Å, with a dipole correction. Its k-mesh is 2×2 shifted for structures and 3×3 shifted for energies, which are extrapolated from a Gaussian smearing of 0.2 eV. Each energy had a search for lower electronic states. rev-vdW-DF2's also tested for a magnet, and the other methods have spin only where it found one. Wavenumbers are with the slab held still, so by the reduced mass the stretch of a bond to one of its atoms is too low, by up to about half where that atom is much the lighter. Reactants and products are each at their lowest found, and apart, from runs that aren't among those timed here. Atoms count as bonded within 1.22 times the sum of their covalent radii plus 0.1 Å, and hollows of different stacking aren't told apart.", "search": "The learned potential PET-MAD began 18 scans and 40 guesses with the bonds half made, and refined the lowest, which it also tried at 24 other places. Another learned potential climbed from 32 copies of the lowest tops. DFT tried 1 of the lowest paths, and a lower one may exist. Moves between sites and conformers are taken to be faster than the step. One calculator jumped between all these structures, which is the likely cause of any warning on its trajectory's energy.", "known_errors": ["Against 15 barriers of small molecules on Ru, Rh, Ir and NiAl, derived from measurements (three are those of functionals that match molecular beams, one of them RPBE), the mean absolute error was 0.41 eV (46% of the mean size) in rev-vdW-DF2, 0.50 (55%) in r²SCAN+rVV10, 0.35 (39%) in optB88-vdW and 0.16 (18%) in RPBE. On average rev-vdW-DF2 put the 7 from the gas 0.56 eV (77%) too low, the 5 splittings on the surface 0.29 eV (31%) too low and the 3 recombinations 0.28 eV (22%) too high. In rev-vdW-DF2, 29 differences between them of over 0.2 eV (0.87 on average) were 58% off, and 86% had the right sign. So rev-vdW-DF2 missed our pass mark (0.2 eV and 25%, with differences under 50% off and 85% right in sign). RPBE met it. Trends between faces are barely tested. No measured case had a halogen, a precursor or a large ligand, or was on Mo or a silicide.", "A random 162 steps were searched again on PET-MAD alone, about three times as hard and from another seed. In rev-vdW-DF2 its top was over 0.1 eV lower (about 14% of a typical barrier) in 24, and that much higher in 11. Only 10 of the lower ones were converged saddles that lead to the products, and those were at most 0.5 eV lower.", "As a test of the program alone, VASP made r²SCAN+rVV10 single points on the same structures for 1099 steps of smaller fragments without spin. Its barriers differed from our DFT code's by a mean 0.004 eV (0.6% of their mean size), and by at most 0.03."], "outcome": "The top is a saddle that was converged on DFT's forces, with a negative curvature along its mode. DFT relaxations from its two sides gave the structures before and after it. Those could stop at 0.05 eV/Å, so either may be a shelf and no true minimum.", "top_above_the_reactants_eV": {"rev-vdW-DF2": 0.79, "r²SCAN+rVV10": 0.9, "optB88-vdW": 0.86, "RPBE": 0.66, "range": "0.24 eV, 30% of their mean size (0.11 eV without RPBE)"}, "reaction_energy_eV": {"rev-vdW-DF2": 0.09, "r²SCAN+rVV10": 0.14, "optB88-vdW": 0.17, "RPBE": -0.03, "range": "0.20 eV, 186% of their mean size (0.08 eV without RPBE)", "signs": "too near zero to tell"}, "rates": {"about": "By transition-state theory, at kT/h over the highest in free energy of the top and the two sides, with no tunnelling, diffusion or count of equivalent paths. Where two fragments meet, a constant is per site, and is to be multiplied by both coverages. The adsorbate's atoms vibrate harmonically on a rigid slab, with imaginary modes and those under 50 cm⁻¹ raised to that, which understates the entropy of what is loosely bound.", "°C": [200, 300, 400], "forward": {"rev-vdW-DF2_zero_point_change_to_the_top_eV": -0.16, "rev-vdW-DF2_prefactor_over_the_top_at_300_°C_per_s": "2.1e+13", "log10_rate_constant_per_s": {"rev-vdW-DF2": [6.5, 7.8, 8.7], "r²SCAN+rVV10": [5.4, 6.8, 7.9], "optB88-vdW": [5.7, 7.1, 8.1], "RPBE": [7.9, 8.9, 9.6], "range": [2.5, 2.1, 1.7], "range_without_RPBE": [1.1, 1.0, 0.8]}}, "backward": {"rev-vdW-DF2_zero_point_change_to_the_top_eV": 0.01, "rev-vdW-DF2_prefactor_over_the_top_at_300_°C_per_s": "1.0e+13", "log10_rate_constant_per_s": {"rev-vdW-DF2": [5.4, 6.8, 7.7], "r²SCAN+rVV10": [4.8, 6.3, 7.3], "optB88-vdW": [5.5, 6.8, 7.8], "RPBE": [5.5, 6.8, 7.8], "range": [0.7, 0.5, 0.5], "range_without_RPBE": [0.7, 0.5, 0.5]}}}, "in_rev-vdW-DF2": {"apart": {"OC(O)CHC(O)O*": "O to 1 Pt (×3); C to 1 Pt", "H*": "H to 3 Pt", "OC(O)CC(O)O*": "O to 1 Pt (×2); C to 2 Pt"}, "along_the_path": {"before": {"eV_against_the_top_on_the_structures_mesh": -0.3, "parting_C4–H5_Å": 1.14, "bonded": "O to 1 Pt (×2); C to 1 Pt"}, "top": {"eV_against_the_top_on_the_structures_mesh": 0.0, "parting_C4–H5_Å": 1.54, "bonded": "O to 1 Pt (×2); C to 2 Pt; H to 1 Pt"}, "after": {"eV_against_the_top_on_the_structures_mesh": -0.62, "parting_C4–H5_Å": 3.0, "bonded": "O to 1 Pt (×2); C to 2 Pt; H to 2 Pt"}}, "at_the_top": {"bonds_to_the_slab_Å": {"O3–Pt(s)": [2.02], "C4–Pt(s)": [2.08, 2.25], "H5–Pt(s)": [1.63], "O8–Pt(s)": [2.02]}, "own_bonds_Å": {"O1–C2": 1.21, "C2–O3": 1.32, "C2–C4": 1.54, "C4–C6": 1.53, "C6–O7": 1.21, "C6–O8": 1.33}, "bader_charge_e": -0.83, "bader_charges_e": {"O1": -1.02, "C2": 1.61, "O3": -0.96, "C4": -0.17, "H5": 0.09, "C6": 1.6, "O7": -1.03, "O8": -0.96}, "work_function_eV": {"clean": 5.95, "with_it": 6.97}, "d_band_centre_of_the_bonded_atoms_when_clean_eV": -2.18, "largest_move_of_a_slab_atom_Å": 0.16, "wavenumbers_cm-1": "749i 57 75 121 133 139 239 294 325 334 423 451 534 677 688 710 748 851 939 1116 1162 1640 1673 1920", "structure_Å": "O1 0.00 0.00 3.84; C2 -0.10 -0.17 2.64; O3 0.58 -1.12 2.03; C4 -0.96 0.78 1.78; H5 0.09 1.90 1.76; C6 -2.02 1.58 2.55; O7 -2.52 1.14 3.56; O8 -2.39 2.75 2.03; Pt(s) 0.61 -1.17 0.01; Pt(s) -1.96 -0.02 0.13; Pt(s) 0.27 1.71 0.15; Pt(s) -2.37 2.89 0.01"}}, "run_times": ["a search for a fragment's poses with the learned potential PET-MAD (84 atoms): 589 s on 16 vCPUs (Intel Xeon).", "a search for a step's saddles with the learned potential PET-MAD (84 atoms): 617 s on 16 vCPUs (Intel Xeon).", "rev-vdW-DF2 search for a saddle and its ends in our DFT code, with the learned potential PET-MAD choosing the steps (84 atoms): 680 s on 16 vCPUs (AMD EPYC).", "rev-vdW-DF2 relaxation of a slab in our DFT code (76 atoms): 85 s on 16 vCPUs (Intel Xeon).", "rev-vdW-DF2 single point on a slab in our DFT code, with a search for lower electronic states, 3 runs (76 to 84 atoms): 26 to 482 s each on 16 vCPUs (AMD EPYC).", "r²SCAN+rVV10 single point on a slab in our DFT code, with a search for lower electronic states, 2 runs (76 to 84 atoms): 201 to 791 s each on 16 vCPUs (AMD EPYC, Intel Xeon).", "optB88-vdW single point on a slab in our DFT code, with a search for lower electronic states, 2 runs (76 to 84 atoms): 106 to 187 s each on 16 vCPUs (AMD EPYC, Intel Xeon).", "RPBE single point on a slab in our DFT code, with a search for lower electronic states, 2 runs (76 to 84 atoms): 65 to 88 s each on 16 vCPUs (AMD EPYC, Intel Xeon).", "searches for saddles and their ends with a learned potential, and not DFT (84 atoms): 25 s on one shared H100.", "rev-vdW-DF2 force constants of an adsorbate by finite differences in our DFT code, 2 runs (84 atoms): 698 to 717 s each on 16 vCPUs (AMD EPYC)."]}